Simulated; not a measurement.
{"formula": "Ba2YAlO5", "space_group": "P2_1/c", "property": "surface energy and band edges", "of": {"face": "(1 0 -1)", "termination": "half a plane of Ba, with Ba at 0.15 Å, O at 0.32 Å, O at 0.58 Å, YO2 at 1.80 Å, Al2O2 at 1.94 Å, YO2 at 2.08 Å, O at 3.30 Å, O at 3.56 Å, Ba at 3.73 Å and 2 Ba at 3.85 Å beneath it as cut"}, "method": {"name": "r²SCAN on a slab, with HSE06 for the band edges that are marked so", "program": "dft", "known_error": "In our tests on ten faces, ionisation energies were on average 0.4 eV off in HSE06 and 0.8 in r²SCAN, and up to 1.1 and 1.7 too low (MgO), and seven faces' affinities 0.3 and 0.4 eV off on average, and up to 0.9 and 1.2; the surface energy is untested."}, "notes": ["The band edges are the crystal's own, and leave out the face's states in the gap.", "The cut leaves half of one plane on each side, and a face that ends in a whole plane can have very different values.", "The cut breaks 23.8 Ba–O (2.66 to 3.25 Å) and 5.3 Y–O (2.33 to 2.39 Å) bonds per nm², for the two new faces together.", "The slab is bare and stoichiometric. A learned potential (PET-OMat) chose its cut and starting positions, from which r²SCAN relaxed it, with its middle held. A reconstruction may have been missed.", "The remaining notes are on the crystal's structure and ground state.", "The gap in r²SCAN is typically 20 to 30% too narrow, by our tests."], "values": {"surface_energy_J_per_m2": 0.95, "ionisation_energy_eV": 3.36, "electron_affinity_eV": -1.13, "ionisation_energy_hse06_eV": 3.99, "electron_affinity_hse06_eV": -1.39, "filled_surface_states_above_valence_top_eV": 0.21, "tensile_surface_stress_averaged_over_directions_N_per_m": 1.2, "outer_atoms_move_out_from_slab_middle_A": {"Ba": -0.19}}, "structure": {"cell": {"a": 7.654, "b": 6.026, "c": 14.532, "beta": 120.25}, "sites": [["Ba", "4e", 0.1195, 0.2461, 0.1231], ["Ba", "4e", 0.3658, 0.7443, 0.3496], ["Y", "4e", 0.1397, 0.2494, 0.874], ["Al", "4e", 0.3365, 0.74, 0.082], ["O", "4e", 0.0185, 0.534, 0.7669], ["O", "4e", 0.172, 0.739, 0.6341], ["O", "4e", 0.2595, 0.5442, 0.4858], ["O", "4e", 0.2823, 0.0202, 0.516], ["O", "4e", 0.4008, 0.2398, 0.8292]], "relaxed_in": "r²SCAN", "starting_structure": "a guess, made by putting other elements into another crystal's structure, and relaxing or resizing it with learned potentials", "slab": {"atoms": 108, "thickness_A": 23.0, "surface_cell": {"a": 6.03, "b": 12.56, "gamma": 90.0}}}, "ground_state": {"method": "r²SCAN", "program": "dft", "energy_above_hull_meV_per_atom": 0, "magnetic_order": "none"}, "notes_on_the_results": {"notes": ["The slab's lowest empty level lies 1.6 eV below the crystal's conduction band. It isn't counted as a state of the face, since it is bound by under 0.7 eV, if at all, and so probably spreads into the vacuum."]}, "run_times": {"this_property": ["The learned potential PET-OMat, first guess at the structure, which DFT may not use (36 atoms): 15 s on 4 vCPUs (AMD EPYC).", "The learned potential PET-OMat, screening and relaxations of candidate slabs, 4 runs: from 2.1 min (at most 128 atoms, 1 face) to 9.8 min (at most 128 atoms, 13 faces) on 16 vCPUs (AMD EPYC), summing to 21 min.", "r²SCAN relaxation in a fixed cell, 6 runs (cell with vacuum): from 15 s (36 atoms, 9 k-points, 7 steps) to 1.8 min (108 atoms, 6 k-points, 5 steps) on 16 vCPUs, summing to 5.7 min.", "r²SCAN single point, 11 runs: from 11 s (72 atoms, 2 k-points, cell with vacuum) to 1.7 min (108 atoms, 8 k-points, cell with vacuum) on 16 vCPUs, summing to 6.8 min.", "r²SCAN single point (36 atoms, 4 k-points, cell with vacuum): 35 s on 4 vCPUs (Intel Xeon).", "r²SCAN single point with band energies, 3 runs (cell with vacuum): from 2.5 min (72 atoms, 12 k-points, bands at 16 k-points) to 3.5 min (108 atoms, 8 k-points, bands at 14 k-points) on 16 vCPUs (Intel Xeon), summing to 9.4 min.", "r²SCAN single point with band energies, 2 runs (36 atoms, bands at 1 k-point): 30 s (12 k-points) and 32 s (18 k-points) on 4 vCPUs (Intel Xeon).", "HSE06 single point with band energies (36 atoms, 12 k-points, bands at 2 k-points): 70 s on 16 vCPUs (Intel Xeon).", "HSE06 single point, 3 runs (cell with vacuum): from 49 s (36 atoms, 4 k-points) to 87 s (72 atoms, 2 k-points) on 16 vCPUs (Intel Xeon), summing to 3.6 min.", "Together these used 13 vCPU-hours.", "These runs were for 3 cuts of its faces together."]}}